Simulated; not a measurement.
{"formula": "Rb2CeCu3F12", "space_group": "R-3m", "property": "electric field gradients and quadrupole couplings", "method": {"name": "r²SCAN+U (U = 3 eV on Cu)", "program": "dft", "known_error": "In our tests on 74 crystals, none a known magnet or with a U, 83 quadrupole couplings lay typically 10% from the measured ones, but small ones can be far off, and in four salts with nearly degenerate d orbitals Fe's Mössbauer splittings were mostly 1.6 to 3 times too large."}, "notes": ["The gradients are for atoms at rest. Vzz is the tensor's principal value of largest size. A coupling is the size of eQVzz/h, for the isotope's tabulated quadrupole moment Q (Stone, IAEA, INDC(NDS)-0833, 2021). A site's number counts its element's sites in the structure's order.", "Spin–orbit coupling is left out, which can move the gradients at and beside Ce. In our tests it moved some heavy elements' by next to nothing, and Bi's in Bi₂Se₃ by over half.", "The remaining notes are on the crystal's structure and ground state.", "In our tests on five chlorides and bromides, the gap in r²SCAN with a U was up to 1.5 eV too narrow. We have tested no fluoride, whose gap may be several eV too narrow.", "r²SCAN+U can choose the wrong magnetic order, or give one to a crystal that really has none."], "caution": "The crystal's structure or ground state is in some doubt; see the notes after the results.", "values": {"sites": {"Rb": {"Vzz_1e21_V_per_m2": -1.07, "asymmetry": 0.14, "isotope": "87Rb", "quadrupole_coupling_size_MHz": 3.44, "highest_NQR_line_MHz": 1.72}, "Ce": {"Vzz_1e21_V_per_m2": null}, "Cu": {"Vzz_1e21_V_per_m2": -23.0, "asymmetry": 0.13, "Vzz_axis": "at 89° to its shortest bond (to F)", "isotope": "63Cu", "quadrupole_coupling_size_MHz": 122, "highest_NQR_line_MHz": 61.3}, "F1": {"Vzz_1e21_V_per_m2": 11.6, "asymmetry": 0.24}, "F2": {"Vzz_1e21_V_per_m2": 3.57, "asymmetry": 0.78}}}, "structure": {"cell": {"a": 7.186, "c": 19.281}, "sites": [["Rb", "6c", 0, 0, 0.3934], ["Ce", "3a", 0, 0, 0], ["Cu", "9d", 0.5, 0, 0.5], ["F", "18h", 0.1297, 0.8703, 0.1563], ["F", "18h", 0.1594, 0.8406, 0.9516]], "relaxed_in": "r²SCAN+U (U = 3 eV on Cu)", "starting_structure": "a calculated one from the Alexandria database"}, "ground_state": {"method": "r²SCAN+U", "program": "dft", "energy_above_hull_meV_per_atom": 51, "magnetic_order": "ferrimagnetic"}, "notes_on_the_results": {"notes": ["In 10²¹ V/m², Vzz comes out as +35.6 (asymmetry 0.01) at Ce. That isn't given as a value, since the f shell may be partly filled, and this calculation can't be relied on for which of its orbitals are filled.", "Among the atoms of Cu, Vzz lies along 3 different directions.", "By Löwdin's projections, Cu's d orbitals hold 9.14 electrons, and dxy + dx²−y² − (dxz + dyz)/2 − dz² is −0.78, with z along the axis of Vzz. These counts move charge from anions to cations, so they compare only between sites with like neighbours, and to about 0.03 electron. A positive imbalance makes Vzz more positive, but uneven p orbitals, which aren't counted, often outweigh it.", "The gradients are those of the magnetic state, whose order, uneven filling of the orbitals or slight distortion can give a site a gradient or an asymmetry that the structure's symmetry forbids. Where it makes a site's atoms differ, the largest is given. Vzz runs from +10.7 to +11.6 at F1. An NQR line leaves out the hyperfine field of that order, which would split it.", "The remaining notes are on the crystal's structure and ground state.", "In its magnetic order, a distortion shifts atoms by up to 0.02 Å, which is averaged out in the structure that is given.", "The electrons with a U may settle in several states, and this is the lowest that a search found in this cell."]}, "run_times": {"this_property": ["r²SCAN+U single point with electric field gradients (18 atoms, 200 k-points, spin-polarised): 59 s on 16 vCPUs (Intel Xeon).", "r²SCAN+U single point (18 atoms, 200 k-points, spin-polarised): 68 s on 16 vCPUs (Intel Xeon).", "Together these used 34 vCPU-minutes."]}}